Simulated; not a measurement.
{"formula": "Ag8GeS6", "space_group": "Pna2_1", "property": "relaxed structure and ground state", "method": {"name": "BEEF-vdW", "program": "VASP 6.6.1", "in_general": "The crystal is relaxed with density functional theory in VASP, a plane-wave PAW code, using BEEF-vdW, a nonlocal van der Waals functional that was trained on molecules, solids and surfaces, with spin. DFT starts from a learned potential's guess (PET-MAD or PET-OMat) where that lies near the starting structure, and from the starting structure too where the guess goes far. A few collinear magnetic orders are tried wherever a moment survives, and the relaxation keeps the starting symmetry unless such an order lowers it. All this is at 0 K, for perfectly ordered crystals, without zero-point energy, spin–orbit coupling or a Hubbard U. VASP gives the energies, forces and stresses, and our own optimiser moves the atoms and the cell, with the stress corrected for the finite cutoff."}, "structure": {"cell": {"a": 15.51, "b": 7.711, "c": 10.847}, "sites": [["Ag", "4a", 0.0157, 0.0183, 0], ["Ag", "4a", 0.0612, 0.2399, 0.2211], ["Ag", "4a", 0.0675, 0.5685, 0.905], ["Ag", "4a", 0.0928, 0.6254, 0.5712], ["Ag", "4a", 0.1299, 0.2663, 0.7538], ["Ag", "4a", 0.2251, 0.0074, 0.972], ["Ag", "4a", 0.2348, 0.8859, 0.5807], ["Ag", "4a", 0.2404, 0.6311, 0.7943], ["Ge", "4a", 0.1232, 0.7397, 0.2339], ["S", "4a", 0.0056, 0.7315, 0.113], ["S", "4a", 0.1141, 0.8155, 0.7532], ["S", "4a", 0.1215, 0.2684, -0.01], ["S", "4a", 0.1212, 0.5048, 0.3589], ["S", "4a", 0.1261, 0.9775, 0.3563], ["S", "4a", 0.2403, 0.7324, 0.1122]], "relaxed_in": "BEEF-vdW", "starting_structure": "a measured one from the Crystallography Open Database", "before_relaxation": {"space_group": "Pna2_1", "cell": {"a": 15.149, "b": 7.476, "c": 10.589}, "sites": [["Ag", "4a", 0.0169, 0.0104, 0], ["Ag", "4a", 0.0622, 0.2257, 0.2348], ["Ag", "4a", 0.0677, 0.5617, 0.9165], ["Ag", "4a", 0.0813, 0.5908, 0.5939], ["Ag", "4a", 0.127, 0.2231, 0.7741], ["Ag", "4a", 0.2237, 0, 0.9797], ["Ag", "4a", 0.2273, 0.8842, 0.5822], ["Ag", "4a", 0.2412, 0.6277, 0.8034], ["Ge", "4a", 0.1243, 0.7285, 0.2495], ["S", "4a", 0.0046, 0.73, 0.1295], ["S", "4a", 0.1136, 0.8131, 0.763], ["S", "4a", 0.1224, 0.2668, 0.009], ["S", "4a", 0.1225, 0.49, 0.3725], ["S", "4a", 0.1274, 0.9684, 0.3741], ["S", "4a", 0.2418, 0.7335, 0.1275]]}}, "values": {"volume_Å3_per_atom": 21.62, "density_g_per_cm3": 5.78, "formation_energy_eV_per_atom": -0.156, "band_gap_eV": 0.68, "least_direct_gap_eV": 0.68, "magnetic_order": "none"}, "measured": ["Measured at an unlisted temperature: a = 15.149 Å, b = 7.476 Å and c = 10.589 Å (Eulenberger, Monatshefte für Chemie - Chemical Monthly, 1977; COD 9009692). The relaxed volume is 8.2% larger. In the measured cell, the relaxed fractional coordinates put the farthest atom 0.34 Å from its measured place."], "notes_on_the_results": {"notes": ["Relaxed Ag₈GeS₆: space group Pna2_1, 60 atoms in the primitive cell, 21.62 Å³ per atom, 5.78 g/cm³", "Neighbours: Ag1 has 3 S (2 at 2.53 and 1 at 2.70 Å) and 3 Ag (1 at 3.03, 1 at 3.26 and 1 at 3.31 Å). Ag2 has 4 S at 2.68 to 2.78 Å and 4 Ag at 3.03 to 3.29 Å [AgS₄ tetrahedron, angles 98 to 118°]. Ag3 and Ag7 have 4 S at 2.60 to 3.04 Å and 3 Ag at 2.98 to 3.21 Å [AgS₄, with angles of 83 to 142°]. Ag4 has 3 S (1 at 2.48, 1 at 2.52 and 1 at 3.18 Å, the nearest two 157° apart) and 3 Ag (1 at 2.98, 1 at 3.07 and 1 at 3.16 Å) [2 more S at 3.53 to 3.62 Å]. Ag5 has 3 S (1 at 2.55, 1 at 2.57 and 1 at 2.60 Å) and 1 Ag at 3.01 Å [AgS₃ trigonal plane]. Ag6 has 4 S (3 at 2.58 to 2.68 and 1 at 3.28 Å) and 3 Ag (1 at 3.16, 1 at 3.21 and 1 at 3.26 Å) [AgS₄, with angles of 95 to 130°]. Ag8 has 2 S at 2.46 and 2.48 Å (172° apart) and 5 Ag at 2.98 to 3.33 Å. Ge has 4 S (2 at 2.25 and 2 at 2.26 Å) [GeS₄ tetrahedron]. S1, S4 and S5 have 1 Ge at 2.25 to 2.26 Å and 4 Ag (3 at 2.48 to 2.76 and 1 at 3.02 to 3.18 Å). S2 has 6 Ag (5 at 2.46 to 2.78 and 1 at 3.28 Å). S3 has 6 Ag at 2.53 to 2.68 Å. S6 has 1 Ge at 2.25 Å and 3 Ag (1 at 2.55, 1 at 2.62 and 1 at 2.72 Å). The shortest Ag–Ge distance is 3.72 Å.", "DFT ends in this structure both from the starting structure and from a learned potential's guess.", "Formation energy: −0.156 eV per atom, from fcc Ag (space group Fm-3m), Ge (space group Fd-3m) and orthorhombic S₈ (space group Fddd).", "Magnetism: no moments survive from a start with parallel spins.", "Band gap (BEEF-vdW): 0.68 eV, direct, at Γ."]}, "run_times": {"this_calculation": ["The learned potential PET-MAD, first guess at the structure, which DFT may not use (60 atoms): 21 s on 4 vCPUs (AMD EPYC).", "VASP, BEEF-vdW single point, 5 runs (60 atoms): from 16 min (4 k-points, spin-polarised, light settings) to 59 min (32 k-points) on 32 vCPUs, summing to 3.0 h.", "The learned potential PET-OMat, finite-difference Hessian to precondition DFT's relaxation, 2 runs (60 atoms): 24 to 25 s each on 4 vCPUs (AMD EPYC).", "VASP, BEEF-vdW relaxation, 2 runs (60 atoms): 2.1 h (12 k-points, 7 steps) and 2.2 h (4 k-points, 9 steps) on 32 vCPUs.", "VASP, BEEF-vdW single point with band energies (60 atoms, 16 k-points, bands at 46 k-points): 1.8 h on 32 vCPUs (Intel Xeon).", "Together these used 291 vCPU-hours."]}}